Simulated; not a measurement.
{"formula": "C14H13PS", "space_group": "P2_1", "property": "relaxed structure and formation energy", "method": {"name": "r²SCAN+rVV10", "program": "dft", "known_error": "On molecular and organic crystals with hydrogen in our tests, none with a Hubbard U, it put 14 formation energies 0.1 eV per atom below their measured enthalpies, and made volumes 5% too small, on average. Its competing phases and elements may have used any of our builds. Put on one zero, their energies agreed within 0.13 meV per atom in nine of ten, but about one magnetic run in fifty ended in another state."}, "notes": ["A learned potential took the relaxation's first steps, and DFT finished it. No distortion of lower symmetry was looked for, except any that an order of spins or orbitals brings, so the crystal may be unstable against one.", "The hull is built from a list of measured and predicted phases of these elements, in the same method. Most of those were relaxed by a learned potential and then loosely by DFT, which in a few left the potential's cell as it was.", "The formation energy leaves out zero-point energy, which matters with so much hydrogen.", "The cohesive energy is relative to free atoms, and not to free molecules.", "An organic compound can lie far above the hull and still keep, since its bonds change only over high barriers.", "The groups are judged by their atoms' distances, and leave out bonds to metals.", "A label such as C1 counts that element's sites, in the structure's order.", "Our list of phases has no other structure of this formula, so none was compared.", "In a crystal of molecules, the gap in r²SCAN+rVV10 was typically 35 to 45% narrower than by G₀W₀ in our tests."], "structure": {"cell": {"a": 8.244, "b": 9.033, "c": 8.739, "beta": 115.53}, "sites": [["C", "2a", 0.0195, 0, 0.2711], ["C", "2a", 0.0309, 0.0043, 0.9361], ["C", "2a", 0.0394, 0.0934, 0.4049], ["C", "2a", 0.0771, 0.5811, 0.5185], ["C", "2a", 0.1162, 0.3929, 0.7845], ["C", "2a", 0.1534, 0.9187, 0.8754], ["C", "2a", 0.2125, 0.4751, 0.5744], ["C", "2a", 0.2317, 0.3809, 0.7074], ["C", "2a", 0.2598, 0.8103, 0.0136], ["C", "2a", 0.2734, 0.8457, 0.1748], ["C", "2a", 0.3386, 0.6806, -0.0077], ["C", "2a", 0.3629, 0.7536, 0.3137], ["C", "2a", 0.4228, 0.5856, 0.1295], ["C", "2a", 0.4359, 0.6218, 0.2895], ["H", "2a", -0.0116, 0.1125, 0.8775], ["H", "2a", 0.0621, 0.6555, 0.4159], ["H", "2a", 0.0891, 0.4386, 0.0881], ["H", "2a", 0.0746, 0.8618, 0.7559], ["H", "2a", 0.1369, 0.3217, 0.8915], ["H", "2a", 0.1445, 0.1765, 0.4464], ["H", "2a", 0.2436, 0.9953, 0.8524], ["H", "2a", 0.3038, 0.4656, 0.5153], ["H", "2a", 0.3381, 0.2992, 0.7524], ["H", "2a", 0.3315, 0.6521, 0.869], ["H", "2a", 0.3745, 0.7819, 0.4387], ["H", "2a", 0.4758, 0.4808, 0.1106], ["H", "2a", 0.5038, 0.5481, 0.3962], ["P", "2a", 0.1638, 0.0205, 0.1647], ["S", "2a", 0.3233, 0.1934, 0.2386]], "relaxed_in": "r²SCAN+rVV10", "before_relaxation": {"source": "a measured one from the Crystallography Open Database", "space_group": "P2_1", "cell": {"a": 8.337, "b": 9.198, "c": 8.828, "beta": 115.08}, "sites": [["C", "2a", 0.0196, 0, 0.2682], ["C", "2a", 0.0363, 0.0023, 0.9392], ["C", "2a", 0.0397, 0.0911, 0.3994], ["C", "2a", 0.0751, 0.5776, 0.5241], ["C", "2a", 0.1138, 0.3951, 0.7858], ["C", "2a", 0.1577, 0.9156, 0.8813], ["C", "2a", 0.2074, 0.4747, 0.5791], ["C", "2a", 0.2264, 0.3836, 0.7085], ["C", "2a", 0.2608, 0.8104, 0.0189], ["C", "2a", 0.2726, 0.8481, 0.1764], ["C", "2a", 0.339, 0.6819, 0.0007], ["C", "2a", 0.3605, 0.7593, 0.3147], ["C", "2a", 0.4222, 0.5919, 0.1384], ["C", "2a", 0.4338, 0.6294, 0.2941], ["H", "2a", 0.0092, 0.0971, 0.8862], ["H", "2a", 0.0624, 0.6383, 0.4355], ["H", "2a", 0.0735, 0.4505, 0.0864], ["H", "2a", 0.0878, 0.8635, 0.7789], ["H", "2a", 0.1268, 0.3332, 0.8735], ["H", "2a", 0.129, 0.1607, 0.4363], ["H", "2a", 0.2377, 0.9806, 0.8604], ["H", "2a", 0.2844, 0.4669, 0.5281], ["H", "2a", 0.3155, 0.3139, 0.7442], ["H", "2a", 0.3356, 0.6565, 0.8974], ["H", "2a", 0.3699, 0.7865, 0.4196], ["H", "2a", 0.471, 0.5045, 0.1254], ["H", "2a", 0.4905, 0.5679, 0.3849], ["P", "2a", 0.1645, 0.0195, 0.1637], ["S", "2a", 0.3197, 0.1891, 0.2354]]}}, "values": {"formation_energy_eV_per_atom": -0.037, "energy_above_hull_meV_per_atom": 120, "cohesive_energy_eV_per_atom": 5.03, "band_gap_eV": 3.41, "gap_is_direct": true, "least_direct_gap_eV": 3.41, "density_g_per_cm3": 1.38, "volume_Å3_per_atom": 10.13, "magnetic_order": "none", "covalent_groups_of_non_metals_per_formula_unit": {"C14H13PS": 1}, "dimensions_of_bonding": 0, "is_polar": true, "nearest_neighbours_Å": {"C–H": 1.08, "C–C": 1.39, "C–P": 1.8, "P–S": 1.96}, "neighbours": {"C1 and C10": "2 C at 1.39 to 1.40 Å (120 to 122° apart) and 1 P at 1.80 to 1.81 Å", "C2": "2 H at 1.09 Å (108° apart), 1 C at 1.54 Å and 1 P at 1.82 Å (C–C–P 104°)", "C3, C4, C5, C7, C8, C11, C12, C13 and C14": "1 H at 1.08 to 1.09 Å and 2 C at 1.39 to 1.40 Å (C–C–C 119 to 121°)", "C6": "2 H at 1.09 and 1.10 Å (107° apart) and 2 C at 1.51 and 1.54 Å (C–C–C 107°)", "C9": "3 C (1 at 1.39, 1 at 1.40 and 1 at 1.51 Å)", "H1, H2, H3, H4, H5, H6, H7, H8, H9, H10, H11, H12 and H13": "1 C at 1.08 to 1.10 Å", "P": "3 C (1 at 1.80, 1 at 1.81 and 1 at 1.82 Å) and 1 S at 1.96 Å", "S": "1 P at 1.96 Å"}, "lowest_mixture_of_other_formulas": [{"formula": "CH4", "space_group": "I-43m", "share_of_atoms": 0.56, "formation_energy_eV_per_atom": -0.258, "structure_is_from": "the Materials Project"}, {"formula": "C", "share_of_atoms": 0.371}, {"formula": "PS", "space_group": "P2_1/c", "share_of_atoms": 0.069, "formation_energy_eV_per_atom": -0.182, "structure_is_by_analogy": true}], "energy_above_that_mixture_meV_per_atom": 120}, "measured": ["Measured at 208 K: a = 8.337 Å, b = 9.198 Å, c = 8.828 Å and β = 115.08° (Brunker et al., Organic letters, 2007; COD 1505321). The relaxed volume is 4.2% smaller. In the measured cell, the relaxed fractional coordinates put every atom but H within 0.10 Å of its measured place, and every H within 0.26 Å. A measured place of H is often rough, above all where it was found with X-rays, which hardly see H and put it too near the atom that it is bonded to."], "notes_on_the_results": {"notes": ["The strongest bonds, judged by their lengths, form separate C₁₄H₁₃PS groups, and the shortest contact between those is H–H at 2.20 Å. Between atoms other than H it is C–C at 3.25 Å.", "The formation energy is relative to graphite, H₂ molecules, black P (measured enthalpies usually start from red P or else from white P, which lies higher) and orthorhombic S₈.", "The PS in the mixture lies 24 meV per atom below a measured form, which is in space group C2/c (COD 2106562).", "No moments survive from a start with parallel spins.", "The band gap is direct, at Γ. The valence bands are as high at a point near k = (0, 0.17, 0), to within 0.01 eV. Here k is in the reciprocal axes of the conventional cell."]}, "run_times": {"relaxation_and_ground_state": ["The learned potential PET-MAD, first guess at the structure, which DFT may not use (58 atoms): 32 s on 4 vCPUs (Intel Xeon).", "r²SCAN+rVV10 single point (58 atoms, 16 k-points, spin-polarised): 18 s on 16 vCPUs (AMD EPYC).", "r²SCAN+rVV10 relaxation, 2 runs (58 atoms): 26 s (16 k-points, 11 steps) and 29 s (72 k-points, 2 steps) on 16 vCPUs.", "r²SCAN+rVV10 single point with band energies, 2 runs (58 atoms, 16 k-points): 31 s (bands at 20 k-points) and 63 s (bands at 69 k-points) on 16 vCPUs (Intel Xeon).", "Together these used 47 vCPU-minutes."]}}